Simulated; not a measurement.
{"formula": "Fe3Am(BO3)4", "space_group": "C2", "property": "altermagnetism and spin splitting", "method": {"name": "r²SCAN+U (U = 2.5 eV on Fe)", "program": "dft", "known_error": "Its classing of a given order agreed with a second analysis for all 137 antiferromagnets in our tests, so it is as sure as the calculated order and structure."}, "notes": ["The values leave out spin–orbit coupling.", "The remaining notes are on the crystal's structure and ground state.", "Nearly all the compounds of Am from which the hull is built are copies of like elements' compounds, so a missing competing phase is likelier than usual.", "A partly filled 5f shell has several states in r²SCAN, and a calculation can end in one that is up to 0.1 eV per atom above the lowest, with another gap and another ranking of the magnetic orders. An order of the 5f electrons can distort a crystal far more here than it really does: in our tests it strained a cubic one by 3.5%. In our tests against measurement, r²SCAN bound trivalent americium too weakly, by about 0.8 eV for each Am atom, and tetravalent by 0.4. So it can make americium divalent where it really isn't.", "The moments on americium are the spins alone, without the orbital moment. In trivalent americium, the usual kind, the orbital moment cancels the spin, so americium may really have no moment.", "r²SCAN puts the filled 5f levels of americium too high and the empty ones too low, so the real gap may be much wider than r²SCAN's, as it was by 1.5 to 2 eV in our tests of three dioxides.", "With spin–orbit coupling a gap in r²SCAN+U is usually too narrow, so it needn't be nearer the real one than the gap without.", "r²SCAN+U can choose the wrong magnetic order, or give one to a crystal that really has none."], "caution": "The crystal's structure or ground state is in some doubt; see the notes after the results.", "structure": {"cell": {"a": 7.668, "b": 9.44, "c": 6.141, "beta": 113.95}, "sites": [["Fe", "2a", 0, 0, 0], ["Fe", "4c", 0.2202, 0.3306, 0.5357], ["Am", "2a", 0, 0.5831, 0], ["B", "2b", 0, 0.0503, 0.5], ["B", "2b", 0, 0.6059, 0.5], ["B", "4c", 0.2214, 0.2793, 0.0531], ["O", "2b", 0, 0.1963, 0.5], ["O", "2b", 0, 0.4605, 0.5], ["O", "4c", 0.0707, 0.9783, 0.3574], ["O", "4c", 0.0989, 0.6737, 0.3901], ["O", "4c", 0.1705, 0.3644, 0.1975], ["O", "4c", 0.1939, 0.8355, 0.0883], ["O", "4c", 0.2076, 0.1338, 0.0468]], "relaxed_in": "r²SCAN+U (U = 2.5 eV on Fe)", "starting_structure": "a guess, made by putting other elements into another crystal's structure, with its cell estimated from like compounds, by learned potentials and a fit to DFT's volumes"}, "values": {"is_altermagnet": false, "largest_spin_moment_within_a_sphere_μB": 5.45}, "ground_state": {"method": "r²SCAN+U", "program": "dft", "energy_above_hull_meV_per_atom": 15, "magnetic_order": "antiferromagnetic"}, "notes_on_the_results": {"notes": ["In the calculated order, spins are opposed in all of the Fe1–Fe2 pairs at 3.21 Å and in all of the Fe2–Fe2 pairs at 3.22 Å. An element's sites are numbered as they come in the structure. The real crystal's pattern can be another.", "It isn't an altermagnet, since a translation takes one spin's atoms to the other's, which makes the two spins' bands the same at every k-point. None of the orders that were searched is one.", "The remaining notes are on the crystal's structure and ground state.", "The crystal's relaxation began in space group R32 with 20 atoms in the primitive cell, and didn't keep that symmetry.", "The ground state's band edges weren't searched for again with spin–orbit coupling, so its gap with that may be too wide."]}}